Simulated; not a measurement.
{"formula": "NiZnGa4", "space_group": "P4/mcc", "property": "relaxed structure and formation energy", "method": {"name": "r²SCAN", "program": "dft", "known_error": "On alloys and other crystals with few anions or none in our tests, it missed measured formation enthalpies by 0.05 eV per atom and volumes by 1.5% on average. Its competing phases and elements may have used any of our builds. Put on one zero, their energies agreed within 0.13 meV per atom in nine of ten, but about one magnetic run in fifty ended in another state."}, "notes": ["A learned potential took the relaxation's first steps, and DFT finished it. No distortion of lower symmetry was looked for, except any that an order of spins or orbitals brings, so the crystal may be unstable against one.", "The hull is built from a list of measured and predicted phases of these elements, in the same method. Most of those were relaxed by a learned potential and then loosely by DFT, which in a few left the potential's cell as it was.", "In our tests the cohesive energies of 22 transition metals missed by 0.4 eV per atom on average, and a compound carries its elements' errors in proportion.", "The states at the Fermi level are averaged over about 0.1 eV.", "The formation energy is relative to ferromagnetic fcc Ni, hcp Zn and α-Ga."], "structure": {"cell": {"a": 6.086, "c": 4.963}, "sites": [["Ni", "2a", 0, 0, 0.25], ["Zn", "2c", 0.5, 0.5, 0.25], ["Ga", "8m", 0.1317, 0.3275, 0]], "relaxed_in": "r²SCAN", "before_relaxation": {"source": "a calculated one from the Alexandria database", "space_group": "C2/c", "cell": {"a": 8.847, "b": 8.609, "c": 5.078, "beta": 93.64}, "sites": [["Ni", "4e", 0, 0.0018, 0.25], ["Zn", "4e", 0, 0.5046, 0.25], ["Ga", "8f", 0.1, 0.232, 0.0103], ["Ga", "8f", 0.2277, 0.0969, 0.5236]]}}, "values": {"formation_energy_eV_per_atom": -0.1, "energy_above_hull_meV_per_atom": 87, "cohesive_energy_eV_per_atom": 3.01, "band_gap_eV": 0.0, "states_at_fermi_level_per_eV_per_atom": 0.35, "unenhanced_sommerfeld_coefficient_mJ_per_K2_per_mol_of_atoms": 0.83, "density_g_per_cm3": 7.28, "volume_Å3_per_atom": 15.32, "magnetic_order": "none", "dimensions_of_bonding": 3, "is_polar": false, "nearest_neighbours_Å": {"Ni–Ga": 2.48, "Zn–Zn": 2.48}, "neighbours": {"Ni": "8 Ga at 2.48 Å and 2 Ni at 2.48 Å", "Zn": "2 Zn at 2.48 Å (180° apart) and 8 Ga at 2.77 Å", "Ga": "2 Ni at 2.48 Å, 7 Ga at 2.64 to 3.04 Å and 2 Zn at 2.77 Å"}, "lowest_mixture_of_other_formulas": [{"formula": "Ni3Ga7", "space_group": "R-3m", "share_of_atoms": 0.556, "formation_energy_eV_per_atom": -0.337, "structure_is_from": "our own calculations"}, {"formula": "Ga", "share_of_atoms": 0.278}, {"formula": "Zn", "share_of_atoms": 0.167}], "energy_above_that_mixture_meV_per_atom": 87}, "notes_on_the_results": {"notes": ["The crystal's relaxation began in space group C2/c with 12 atoms in the primitive cell, and ended within 0.03 Å of the higher symmetry of space group P4/mcc.", "Another structure of this formula, one from Alexandria in space group I4/mcm, lies 52 meV per atom below the crystal. That structure has a formation energy of −0.153 eV per atom and 15.2 Å³ per atom, and is listed with 12 atoms in its primitive cell. On its own mesh of k-points, that structure's gap is zero in r²SCAN.", "No lower state came from starting with parallel or opposed spins."]}, "run_times": {"relaxation_and_ground_state": ["The learned potential PET-OMat, first guess at the structure, which DFT may not use (12 atoms): 8 s on 4 vCPUs (Intel Xeon).", "r²SCAN single point, 7 runs (12 atoms): from 8 s (160 k-points, light settings) to 25 s (160 k-points, spin-polarised, light settings) on 4 vCPUs (AMD EPYC), summing to 98 s.", "r²SCAN single point, 4 runs (24 atoms, spin-polarised, light settings): from 13 s to 17 s (both of those: 96 k-points) on 16 vCPUs, summing to 58 s.", "r²SCAN relaxation, 3 runs (12 atoms): from 11 s (448 k-points, 4 steps) to 19 s (200 k-points, 4 steps) on 16 vCPUs, summing to 43 s.", "r²SCAN single point with band energies (12 atoms, 250 k-points, bands at 197 k-points): 13 s on 16 vCPUs (AMD EPYC).", "Together these used 37 vCPU-minutes."]}}